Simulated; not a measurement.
{"material": "amorphous Nb₀.₈Hf₀.₂O₂.₄ on InAs", "family": "amorphous insulators on silicon, germanium and other cubic channels", "design": {"channel": "InAs", "host": "Nb", "guest": "Hf", "share": 0.2, "nitrogen": 0}, "what": "one cell of amorphous Nb₀.₈Hf₀.₂O₂.₄", "formula": "Hf6Nb24O72", "method": "Quenched from the melt with the learned potential PET-MAD, which also gave the vibrations, and relaxed with its cell in r²SCAN (our DFT code). The gap with vibrations is from one snapshot, so its difference from the gap at rest is noisy. A gap is at Γ. It passes over one filled level for every 20 anions, and up to as many empty ones that are spread over fewer than ten atoms. Our DFT code is version 0.2.0, and VASP is version 6.6.1, in our patched build r10. PET-MAD gives forces in two ways, as the gradient of its energy and by a quicker direct prediction, which needn't agree with it. This cell was quenched with the gradient, and the glasses in the method's own check against measurements with the direct forces. The optical permittivity is from r²SCAN in VASP.", "check_against_measurements": {"summary": "This method failed its check, against internal photoemission from one group on 12 channels and photoemission from seven groups on silicon. Between channels, a change in the insulator's conduction edge over the channel's valence edge was 0.68 eV off (root mean square), where 0.5 was allowed and predicting no change gives 0.70. A change of insulator was 0.69 eV off for electrons, against 0.64, and 0.87 for holes, against 0.92. Without silica, both were about twice as far off as predicting no change. Against internal photoemission, the conduction edges of insulators other than silica lay 0.5 eV too low on silicon, on average, and 0.5 eV too high on germanium. Barriers for holes were 0.7 eV too high on average, and Al₂O₃'s and HfO₂'s on silicon 0.9 to 2.3 eV too high. Nine of the alloy channels weren't compared, SiGe among them. The channel's gap, which the barrier for electrons subtracts, is unchecked, as are the density, the permittivity and the bonds.", "properties": {}}, "caveats": ["By our own rule, a cell is partly crystallised if its cations' strongest Bragg peak is over half a perfect crystal's. Glassy ones have 0.15 to 0.4 of it, and some lie between.", "The hybrid's gaps of these glasses can miss those of real films by about 2 eV either way. Silica's is 9.9 eV against a measured 8.9 (Afanas'ev and Stesmans, 2000)."], "quench_ps": 13.8, "partly_crystallised": false, "density_g_cm3": 4.406, "optical_permittivity_zz": 3.831, "gap_ev": {"r2scan": 3.447, "hse06": 4.482, "dielectric_dependent_pbe0": 5.347, "dielectric_dependent_pbe0_with_vibrations": 5.163}, "cations": {"Hf": {"anions_around": 6.0, "median_bond_angstrom": 2.089}, "Nb": {"anions_around": 5.375, "median_bond_angstrom": 1.947}}, "largest_force_left_ev_angstrom": 0.039, "structure_from_learned_potential": {"lattice_angstrom": [[11.93, 0.0, 0.0], [0.0, 11.93, 0.0], [0.0, 0.0, 11.93]], "sites_fractional": [["O", 0.3199, 0.4203, 0.4458], ["O", 0.5773, 0.1557, 0.0566], ["O", 0.0051, 0.3995, 0.7722], ["O", 0.4986, 0.8063, 0.9042], ["Nb", 0.6787, 0.4683, 0.882], ["O", 0.0877, 0.0027, 0.4759], ["O", 0.6554, 0.4599, 0.7329], ["O", 0.0361, 0.1212, 0.2517], ["O", 0.1721, 0.8017, 0.5931], ["Nb", 0.917, 0.3457, 0.9025], ["Hf", 0.7399, 0.1323, 0.9973], ["Nb", 0.0537, 0.5145, 0.6779], ["O", 0.1922, 0.5425, 0.3211], ["O", 0.0068, 0.9579, 0.7396], ["Hf", 0.3255, 0.1425, 0.7556], ["O", 0.5571, 0.39, 0.9609], ["O", 0.9104, 0.0639, 0.0502], ["Nb", 0.4214, 0.9574, 0.5342], ["O", 0.6406, 0.1015, 0.2974], ["O", 0.2082, 0.9405, 0.2539], ["O", 0.9574, 0.8254, 0.9242], ["O", 0.3853, 0.2825, 0.1326], ["O", 0.9447, 0.803, 0.581], ["O", 0.2805, 0.6233, 0.5094], ["Nb", 0.3546, 0.8572, 0.9139], ["O", 0.8755, 0.8315, 0.1606], ["Nb", 0.0445, 0.6096, 0.2945], ["Nb", 0.8375, 0.8015, 0.3044], ["O", 0.3111, 0.3108, 0.6839], ["O", 0.3792, 0.2187, 0.8999], ["O", 0.67, 0.2382, 0.649], ["O", 0.0817, 0.7508, 0.3669], ["O", 0.0055, 0.4556, 0.3561], ["O", 0.3977, 0.9279, 0.3851], ["Nb", 0.4775, 0.2617, 0.0087], ["Hf", 0.5725, 0.5495, 0.603], ["O", 0.1482, 0.4239, 0.5576], ["Hf", 0.2991, 0.7056, 0.6612], ["Nb", 0.399, 0.3312, 0.2862], ["Nb", 0.3341, 0.8768, 0.2288], ["O", 0.4109, 0.5667, 0.6741], ["O", 0.7109, 0.9862, 0.1018], ["Nb", 0.8386, 0.8876, 0.0004], ["O", 0.5551, 0.0415, 0.5477], ["O", 0.3195, 0.0514, 0.6007], ["Nb", 0.0072, 0.1206, 0.405], ["Nb", 0.0266, 0.1551, 0.0931], ["Nb", 0.6336, 0.0722, 0.7207], ["Nb", 0.7061, 0.2627, 0.281], ["O", 0.6397, 0.1394, 0.8558], ["O", 0.5722, 0.3232, 0.243], ["O", 0.7909, 0.9976, 0.9001], ["O", 0.6362, 0.611, 0.9018], ["O", 0.3144, 0.8457, 0.0659], ["O", 0.9609, 0.1579, 0.583], ["O", 0.4977, 0.6085, 0.4554], ["O", 0.4712, 0.9595, 0.1787], ["O", 0.7694, 0.2967, 0.9344], ["O", 0.6683, 0.2436, 0.4499], ["O", 0.0347, 0.6226, 0.1525], ["O", 0.8772, 0.6461, 0.3436], ["O", 0.4112, 0.8217, 0.6126], ["Nb", 0.315, 0.4437, 0.6122], ["Hf", 0.95, 0.7965, 0.7563], ["O", 0.7233, 0.7926, 0.9706], ["Nb", 0.3647, 0.5984, 0.378], ["O", 0.0851, 0.2499, 0.4286], ["O", 0.6112, 0.9205, 0.7542], ["O", 0.9134, 0.905, 0.3823], ["O", 0.4891, 0.3974, 0.5772], ["O", 0.154, 0.1511, 0.7455], ["O", 0.4366, 0.2317, 0.4023], ["O", 0.7187, 0.5444, 0.5085], ["O", 0.1437, 0.1057, 0.0264], ["O", 0.7892, 0.3938, 0.3316], ["O", 0.6835, 0.8479, 0.3043], ["O", 0.0199, 0.6451, 0.755], ["O", 0.7794, 0.0673, 0.6487], ["O", 0.5945, 0.6875, 0.6973], ["O", 0.8503, 0.1547, 0.4003], ["Nb", 0.0093, 0.1098, 0.7263], ["Nb", 0.7939, 0.2034, 0.5537], ["O", 0.7904, 0.7735, 0.7623], ["O", 0.4851, 0.1599, 0.6991], ["O", 0.2756, 0.7606, 0.8213], ["O", 0.8414, 0.4868, 0.902], ["Nb", 0.6425, 0.7698, 0.8191], ["O", 0.4163, 0.4862, 0.2701], ["Nb", 0.6185, 0.9734, 0.2236], ["Nb", 0.1553, 0.3942, 0.3948], ["O", 0.3462, 0.7255, 0.287], ["Hf", 0.526, 0.2371, 0.5474], ["O", 0.8527, 0.3533, 0.55], ["O", 0.2112, 0.5478, 0.7064], ["O", 0.998, 0.3092, 0.031], ["O", 0.7778, 0.22, 0.1517], ["Nb", 0.0612, 0.8445, 0.4932], ["O", 0.343, 0.9966, 0.8459], ["O", 0.2359, 0.3164, 0.2827], ["O", 0.9605, 0.5486, 0.5555], ["Nb", 0.8459, 0.4808, 0.4541], ["O", 0.9297, 0.1945, 0.8318]]}, "structure_after_r2scan": {"lattice_angstrom": [[12.166, 0.223, -0.217], [0.223, 11.65, 0.396], [-0.217, 0.396, 11.863]], "sites_fractional": [["O", 0.3203, 0.4188, 0.4401], ["O", 0.5795, 0.1451, 0.0976], ["O", 0.0288, 0.3926, 0.7747], ["O", 0.5036, 0.7873, 0.8904], ["Nb", 0.6886, 0.4567, 0.8783], ["O", 0.0917, 0.997, 0.4768], ["O", 0.6527, 0.451, 0.7317], ["O", 0.0281, 0.1199, 0.2525], ["O", 0.1616, 0.7787, 0.5866], ["Nb", 0.9296, 0.3409, 0.8935], ["Hf", 0.7347, 0.1454, 0.0203], ["Nb", 0.0678, 0.5132, 0.6772], ["O", 0.182, 0.5494, 0.318], ["O", 0.0231, 0.9436, 0.7439], ["Hf", 0.3348, 0.1372, 0.753], ["O", 0.5692, 0.3811, 0.962], ["O", 0.9016, 0.0633, 0.0483], ["Nb", 0.4044, 0.9687, 0.5243], ["O", 0.6518, 0.1071, 0.3096], ["O", 0.1977, 0.9556, 0.2105], ["O", 0.9424, 0.8318, 0.9243], ["O", 0.3987, 0.2841, 0.1234], ["O", 0.9364, 0.8104, 0.5832], ["O", 0.2849, 0.6154, 0.5092], ["Nb", 0.3625, 0.8376, 0.9103], ["O", 0.8754, 0.8319, 0.163], ["Nb", 0.0324, 0.6105, 0.2903], ["Nb", 0.841, 0.8148, 0.3107], ["O", 0.3183, 0.3077, 0.6876], ["O", 0.3843, 0.2099, 0.9004], ["O", 0.6671, 0.2265, 0.6604], ["O", 0.048, 0.7595, 0.3574], ["O", 0.004, 0.4549, 0.3581], ["O", 0.3547, 0.9373, 0.3822], ["Nb", 0.4888, 0.2502, 0.0013], ["Hf", 0.5688, 0.5459, 0.5957], ["O", 0.1561, 0.422, 0.5536], ["Hf", 0.3018, 0.7018, 0.6622], ["Nb", 0.3959, 0.333, 0.274], ["Nb", 0.3255, 0.8891, 0.2217], ["O", 0.4179, 0.5627, 0.6731], ["O", 0.7165, 0.9831, 0.1066], ["Nb", 0.8303, 0.893, 0.0029], ["O", 0.5363, 0.0393, 0.5148], ["O", 0.3208, 0.0801, 0.5892], ["Nb", 0.002, 0.1209, 0.4058], ["Nb", 0.025, 0.1425, 0.0894], ["Nb", 0.6586, 0.0824, 0.7673], ["Nb", 0.7083, 0.2727, 0.2924], ["O", 0.6099, 0.1654, 0.8939], ["O", 0.5759, 0.3367, 0.2517], ["O", 0.7683, 0.0256, 0.8955], ["O", 0.653, 0.6061, 0.8971], ["O", 0.3344, 0.8379, 0.0637], ["O", 0.9676, 0.1497, 0.5821], ["O", 0.4926, 0.6075, 0.4445], ["O", 0.4678, 0.9667, 0.196], ["O", 0.7815, 0.2929, 0.925], ["O", 0.6676, 0.2457, 0.4617], ["O", 0.0108, 0.6199, 0.1474], ["O", 0.8666, 0.6461, 0.3519], ["O", 0.398, 0.8294, 0.6145], ["Nb", 0.3247, 0.4431, 0.6055], ["Hf", 0.9474, 0.7895, 0.7595], ["O", 0.7211, 0.8063, 0.9615], ["Nb", 0.3568, 0.5964, 0.3717], ["O", 0.0876, 0.2452, 0.4233], ["O", 0.6206, 0.9294, 0.7566], ["O", 0.9074, 0.9302, 0.3818], ["O", 0.4889, 0.3904, 0.5751], ["O", 0.163, 0.1371, 0.7442], ["O", 0.4396, 0.2331, 0.3961], ["O", 0.7186, 0.5516, 0.5147], ["O", 0.1325, 0.0899, 0.017], ["O", 0.7873, 0.4047, 0.3436], ["O", 0.6916, 0.8597, 0.3021], ["O", 0.0277, 0.6394, 0.7573], ["O", 0.8005, 0.0748, 0.6795], ["O", 0.5947, 0.6896, 0.6815], ["O", 0.8489, 0.1706, 0.4072], ["Nb", 0.0209, 0.1006, 0.7293], ["Nb", 0.7982, 0.2047, 0.5647], ["O", 0.7914, 0.7617, 0.7606], ["O", 0.4981, 0.1338, 0.7075], ["O", 0.2786, 0.7449, 0.8218], ["O", 0.8498, 0.4831, 0.8776], ["Nb", 0.644, 0.7632, 0.8051], ["O", 0.4033, 0.4935, 0.2578], ["Nb", 0.6144, 0.9962, 0.2203], ["Nb", 0.1566, 0.3917, 0.3935], ["O", 0.3239, 0.7329, 0.286], ["Hf", 0.5278, 0.2186, 0.5488], ["O", 0.8483, 0.3533, 0.5691], ["O", 0.2209, 0.5398, 0.7058], ["O", 0.0021, 0.3052, 0.0324], ["O", 0.7766, 0.2353, 0.16], ["Nb", 0.0495, 0.8419, 0.4918], ["O", 0.3465, 0.9833, 0.8425], ["O", 0.2369, 0.3212, 0.278], ["O", 0.9648, 0.5475, 0.5558], ["Nb", 0.8429, 0.4943, 0.4584], ["O", 0.9467, 0.1906, 0.8318]]}, "run_times": ["r²SCAN and HSE06 on the channel's crystal in our DFT code (8 atoms): 52 s on 16 vCPUs (AMD EPYC).", "melt and quench of the insulator on the channel with PET-MAD, 10 runs (253 atoms): 1,070 to 1,550 s each on 16 vCPUs (AMD EPYC).", "r²SCAN relaxation of the stack in our DFT code, 10 runs (253 atoms): 475 to 1,030 s each on 16 vCPUs (AMD EPYC, Intel Xeon).", "melt, quench and vibrations of the glass with PET-MAD, on its energy's gradient, 6 runs (102 atoms): 3,603 to 4,443 s each on 4 vCPUs (AMD EPYC).", "r²SCAN relaxation of the glass in our DFT code, 6 runs (102 atoms): 138 to 469 s each on 16 vCPUs (AMD EPYC, Intel Xeon).", "levels of the glass in our DFT code, once with HSE06 and twice with dielectric-dependent PBE0, 6 runs (102 atoms): 282 to 791 s each on 16 vCPUs (AMD EPYC, Intel Xeon)."]}